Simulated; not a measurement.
{"formula": "Ba2Mn3O8", "space_group": "C2/m", "property": "orbital make-up of the electronic states", "method": {"name": "r²SCAN+U (U = 1.7 eV on Mn), with Löwdin's projections of the states", "program": "our DFT code", "known_error": "In our tests on eleven compounds of Cr to Ni, VASP's U, which acts on other orbitals than our DFT code's, gave the d states 1 to 9 points more of the valence edge, in one made the lowest empty state another band's, and moved the d states' centre up by up to 0.4 eV and the anion's p down by up to 0.6 in the five where those were compared, while another choice of orbitals often changes a share by 10 to 60% of itself."}, "notes": ["Our DFT code projects the states on free atoms' orbitals, made orthogonal by Löwdin's method, and our own script averages over energy, so counts and shares are approximate.", "A shell's centre is the mean energy of the middle 80% of its filled states, over all its element's atoms, and its marks are the means around their 10% and 90% points. Its count includes its share of the bonds, so a formally empty shell has one too.", "What a shell has below the lowest energy that is counted, as in the 2s bands of N, O and F, is left out, so its count can be short.", "Energies are from the valence-band top, and states are counted down to −12 eV, or −17 for Ba 5p. A shell may have gaps between its marks, so its centre is a mean and needn't be a level. Weight in a distant band can pull a mark far out, and the centre too.", "The U lowers the filled states of the shell that it acts on and raises the empty ones, so these figures depend on its size.", "The shares of the highest filled and the lowest empty state are means over any states that are degenerate with them. Those within 0.3 eV can differ, since a flatter band nearby can outweigh that state.", "The rest of the states lies in shells that aren't named, such as most elements' outer s, or in no orbital, as between the atoms. Most metals' empty p shells aren't projected on, so their neighbours' counts and shares take in part of that weight.", "The empty d shell of Ba is projected on for the shares, and not for the counts.", "The d shell of Ba is wide enough to take in part of the neighbours' states, so its weight in the filled states can be too high.", "These states are calculated without spin–orbit coupling, which would split Ba 5p.", "The remaining notes are on the crystal's structure and ground state.", "In our tests on oxides, the gap in r²SCAN with a U missed measured ones by 0.5 eV on average, and was about as often too wide as too narrow.", "r²SCAN+U can choose the wrong magnetic order, or give one to a crystal that really has none."], "structure": {"cell": {"a": 12.354, "b": 5.956, "c": 5.084, "beta": 109.05}, "sites": [["Ba", "4i", 0.2795, 0, 0.8229], ["Mn", "2a", 0, 0, 0], ["Mn", "4h", 0, 0.2563, 0.5], ["O", "4i", 0.0861, 0, 0.394], ["O", "4i", 0.4056, 0, 0.5196], ["O", "8j", 0.0851, 0.2185, 0.8796]], "relaxed_in": "r²SCAN+U (U = 1.7 eV on Mn)", "starting_structure": "a calculated one from the Open Quantum Materials Database"}, "values": {"filled_shells": {"Ba 5p": {"electrons_per_atom": 5.8, "centre_eV": -10.75, "lower_mark_eV": -11.2, "upper_mark_eV": -9.0}, "Mn 3d": {"electrons_per_atom": 4.8, "centre_eV": -3.81, "lower_mark_eV": -5.5, "upper_mark_eV": -1.3}, "O 2p": {"electrons_per_atom": 5.1, "centre_eV": -2.62, "lower_mark_eV": -5.0, "upper_mark_eV": -0.6}}, "shares_within_0.3_eV_of_the_valence_band_top_percent": {"O 2p": 82, "Mn 3d": 13, "Ba 5d": 3, "the rest": 3}, "shares_within_0.3_eV_of_the_conduction_band_bottom_percent": {"Mn 3d": 54, "O 2p": 34, "Ba 5d": 6, "the rest": 7}, "shares_of_the_highest_filled_state_percent": {"O 2p": 84, "Mn 3d": 12, "Ba 5d": 1, "the rest": 2}, "shares_of_the_lowest_empty_state_percent": {"Mn 3d": 56, "O 2p": 29, "Ba 5d": 7, "the rest": 7}}, "ground_state": {"method": "r²SCAN+U", "program": "our DFT code", "energy_above_hull_meV_per_atom": 70, "magnetic_order": "antiferromagnetic"}, "notes_on_the_results": {"notes": ["The highest energy at which Ba 5p holds most of the states is −10.24 eV, and the next band begins 4.30 eV above that."]}, "run_times": {"this_property": ["Our DFT code, r²SCAN+U single point with density of states, 2 runs (26 atoms, 60 k-points, 648-point k-mesh for the density of states, spin-polarised): 2.1 min each on 16 vCPUs (AMD EPYC).", "Of these, the runs added for the analysis of the shells (methods run: r²SCAN+U) used 33 vCPU-minutes.", "Of these, the runs added for the analysis of the band edges (methods run: r²SCAN+U) used 34 vCPU-minutes.", "A calculation may also rest on runs that weren't added for it."]}}